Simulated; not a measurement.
{"series": "Core levels of the products of the adsorption of SnCl4 on Ru(0001)", "what_changes": "how the surface is ended", "about": "These values are gathered from the members' own records, and the series may have further members that aren't given here. A pair of members is compared in the methods that have both. The methods disagree on it if two put it in opposite orders, each by more than any stated margin, and it's otherwise too close to tell if one is within that margin. Signs are counted likewise. A percentage is null where the mean size is within the margin. Agreement between methods doesn't show that they're right.", "quantities": [{"quantity": "Sn 3d5/2 binding energy from the Fermi level, in eV", "methods_and_checks": ["Plane-wave PAW DFT in VASP 6.6.1, as the difference of total energies with and without a core hole, corrected on a surface for the hole's periodic images. Each functional takes the same structure, which r²SCAN+rVV10 in our DFT code relaxed, mostly from a learned potential's proposal. Each element's binding energies are tied to one measured line, so the functionals' agreement on their size shows little, and it's their changes between members that test them. The runs have a frozen core, and on our test molecules r²SCAN's 2p shifts of Al, Si, P and S were on average 6 to 7% larger than all-electron PySCF's, by up to 0.6 eV, and some metals' were off by as large a share or more. A small shift whose initial- and final-state parts nearly cancel can be off by a larger one. A member with unlike atoms of an element gives the sort that its note names. Unless the quantity names an element, that atom can be of another element from one member to the next, as the one that binds comes first. Outside metals each face has its own zero, its vacuum level, so a change of binding energy between faces includes that of their potentials, and spectra wouldn't show it as it stands. Members can differ in their site and coverage, and their own records have the known errors."], "members": [{"member": "bare Ru(0001)", "note": "3d5/2 of Sn, bonded to 3 Ru of the surface; its sort is unchecked against measurements", "r²SCAN": 484.5, "RPBE": 484.52, "PBEsol": 484.53}, {"member": "Ru(0001), with a quarter layer of O in hcp hollows (2×2)", "note": "3d5/2 of Sn, bonded to O of the surface; its sort is unchecked against measurements", "r²SCAN": 486.64, "RPBE": 486.49, "PBEsol": 486.42}], "agreement": {"margin": 0.1, "all methods": {"on_each_member's_sign": {"agree": 2, "disagree": 0}, "on_each_pair's_order": {"agree": 1, "disagree": 0}}, "RPBE against r²SCAN": {"on_each_member's_sign": {"agree": 2, "disagree": 0}, "on_each_pair's_order": {"agree": 1, "disagree": 0}, "mean_difference": -0.065, "mean_absolute_difference_as_percent_of_the_mean_size": 0.0, "mean_absolute_difference_in_changes_between_members_as_percent_of_their_mean_size": 7.9}, "PBEsol against r²SCAN": {"on_each_member's_sign": {"agree": 2, "disagree": 0}, "on_each_pair's_order": {"agree": 1, "disagree": 0}, "mean_difference": -0.095, "mean_absolute_difference_as_percent_of_the_mean_size": 0.0, "mean_absolute_difference_in_changes_between_members_as_percent_of_their_mean_size": 11.7}}}, {"quantity": "shift from free SnCl4's Sn bonded to 4 Cl, in eV", "methods_and_checks": ["Plane-wave PAW DFT in VASP 6.6.1, as the difference of total energies with and without a core hole, corrected on a surface for the hole's periodic images. Each functional takes the same structure, which r²SCAN+rVV10 in our DFT code relaxed, mostly from a learned potential's proposal. Each element's binding energies are tied to one measured line, so the functionals' agreement on their size shows little, and it's their changes between members that test them. The runs have a frozen core, and on our test molecules r²SCAN's 2p shifts of Al, Si, P and S were on average 6 to 7% larger than all-electron PySCF's, by up to 0.6 eV, and some metals' were off by as large a share or more. A small shift whose initial- and final-state parts nearly cancel can be off by a larger one. A member with unlike atoms of an element gives the sort that its note names. Unless the quantity names an element, that atom can be of another element from one member to the next, as the one that binds comes first. Outside metals each face has its own zero, its vacuum level, so a change of binding energy between faces includes that of their potentials, and spectra wouldn't show it as it stands. Members can differ in their site and coverage, and their own records have the known errors."], "members": [{"member": "bare Ru(0001)", "note": "3d5/2 of Sn, bonded to 3 Ru of the surface; counted from free SnCl4's Sn bonded to 4 Cl; its sort is unchecked against measurements", "r²SCAN": -5.45, "RPBE": -5.28, "PBEsol": -5.01}, {"member": "Ru(0001), with a quarter layer of O in hcp hollows (2×2)", "note": "3d5/2 of Sn, bonded to O of the surface; counted from free SnCl4's Sn bonded to 4 Cl; its sort is unchecked against measurements", "r²SCAN": -3.14, "RPBE": -3.16, "PBEsol": -3.0}], "agreement": {"margin": 0.1, "all methods": {"on_each_member's_sign": {"agree": 2, "disagree": 0}, "on_each_pair's_order": {"agree": 1, "disagree": 0}}, "RPBE against r²SCAN": {"on_each_member's_sign": {"agree": 2, "disagree": 0}, "on_each_pair's_order": {"agree": 1, "disagree": 0}, "mean_difference": 0.075, "mean_absolute_difference_as_percent_of_the_mean_size": 2.2, "mean_absolute_difference_in_changes_between_members_as_percent_of_their_mean_size": 8.2}, "PBEsol against r²SCAN": {"on_each_member's_sign": {"agree": 2, "disagree": 0}, "on_each_pair's_order": {"agree": 1, "disagree": 0}, "mean_difference": 0.29, "mean_absolute_difference_as_percent_of_the_mean_size": 6.8, "mean_absolute_difference_in_changes_between_members_as_percent_of_their_mean_size": 13.0}}}, {"quantity": "Cl 2p3/2 binding energy from the Fermi level, in eV", "methods_and_checks": ["Plane-wave PAW DFT in VASP 6.6.1, as the difference of total energies with and without a core hole, corrected on a surface for the hole's periodic images. Each functional takes the same structure, which r²SCAN+rVV10 in our DFT code relaxed, mostly from a learned potential's proposal. Each element's binding energies are tied to one measured line, so the functionals' agreement on their size shows little, and it's their changes between members that test them. The runs have a frozen core, and on our test molecules r²SCAN's 2p shifts of Al, Si, P and S were on average 6 to 7% larger than all-electron PySCF's, by up to 0.6 eV, and some metals' were off by as large a share or more. A small shift whose initial- and final-state parts nearly cancel can be off by a larger one. A member with unlike atoms of an element gives the sort that its note names. Unless the quantity names an element, that atom can be of another element from one member to the next, as the one that binds comes first. Outside metals each face has its own zero, its vacuum level, so a change of binding energy between faces includes that of their potentials, and spectra wouldn't show it as it stands. Members can differ in their site and coverage, and their own records have the known errors."], "members": [{"member": "bare Ru(0001)", "note": "2p3/2 of Cl, bonded to 3 Ru of the surface; its sort is unchecked against measurements", "r²SCAN": 198.8, "RPBE": 198.87, "PBEsol": 198.94}, {"member": "Ru(0001), with a quarter layer of O in hcp hollows (2×2)", "note": "2p3/2 of Cl, bonded to 3 Ru of the surface; its sort is unchecked against measurements", "r²SCAN": 198.45, "RPBE": 198.54, "PBEsol": 198.61}], "agreement": {"margin": 0.1, "all methods": {"on_each_member's_sign": {"agree": 2, "disagree": 0}, "on_each_pair's_order": {"agree": 1, "disagree": 0}}, "RPBE against r²SCAN": {"on_each_member's_sign": {"agree": 2, "disagree": 0}, "on_each_pair's_order": {"agree": 1, "disagree": 0}, "mean_difference": 0.08, "mean_absolute_difference_as_percent_of_the_mean_size": 0.0, "mean_absolute_difference_in_changes_between_members_as_percent_of_their_mean_size": 5.7}, "PBEsol against r²SCAN": {"on_each_member's_sign": {"agree": 2, "disagree": 0}, "on_each_pair's_order": {"agree": 1, "disagree": 0}, "mean_difference": 0.15, "mean_absolute_difference_as_percent_of_the_mean_size": 0.1, "mean_absolute_difference_in_changes_between_members_as_percent_of_their_mean_size": 5.7}}}, {"quantity": "shift from free SnCl4's Cl bonded to Sn, in eV", "methods_and_checks": ["Plane-wave PAW DFT in VASP 6.6.1, as the difference of total energies with and without a core hole, corrected on a surface for the hole's periodic images. Each functional takes the same structure, which r²SCAN+rVV10 in our DFT code relaxed, mostly from a learned potential's proposal. Each element's binding energies are tied to one measured line, so the functionals' agreement on their size shows little, and it's their changes between members that test them. The runs have a frozen core, and on our test molecules r²SCAN's 2p shifts of Al, Si, P and S were on average 6 to 7% larger than all-electron PySCF's, by up to 0.6 eV, and some metals' were off by as large a share or more. A small shift whose initial- and final-state parts nearly cancel can be off by a larger one. A member with unlike atoms of an element gives the sort that its note names. Unless the quantity names an element, that atom can be of another element from one member to the next, as the one that binds comes first. Outside metals each face has its own zero, its vacuum level, so a change of binding energy between faces includes that of their potentials, and spectra wouldn't show it as it stands. Members can differ in their site and coverage, and their own records have the known errors."], "members": [{"member": "bare Ru(0001)", "note": "2p3/2 of Cl, bonded to 3 Ru of the surface; counted from free SnCl4's Cl bonded to Sn; its sort is unchecked against measurements", "r²SCAN": -2.43, "RPBE": -2.42, "PBEsol": -2.15}, {"member": "Ru(0001), with a quarter layer of O in hcp hollows (2×2)", "note": "2p3/2 of Cl, bonded to 3 Ru of the surface; counted from free SnCl4's Cl bonded to Sn; its sort is unchecked against measurements", "r²SCAN": -2.62, "RPBE": -2.6, "PBEsol": -2.36}], "agreement": {"margin": 0.1, "all methods": {"on_each_member's_sign": {"agree": 2, "disagree": 0}, "on_each_pair's_order": {"agree": 1, "disagree": 0}}, "RPBE against r²SCAN": {"on_each_member's_sign": {"agree": 2, "disagree": 0}, "on_each_pair's_order": {"agree": 1, "disagree": 0}, "mean_difference": 0.015, "mean_absolute_difference_as_percent_of_the_mean_size": 0.6, "mean_absolute_difference_in_changes_between_members_as_percent_of_their_mean_size": 5.3}, "PBEsol against r²SCAN": {"on_each_member's_sign": {"agree": 2, "disagree": 0}, "on_each_pair's_order": {"agree": 1, "disagree": 0}, "mean_difference": 0.27, "mean_absolute_difference_as_percent_of_the_mean_size": 10.7, "mean_absolute_difference_in_changes_between_members_as_percent_of_their_mean_size": 10.5}}}, {"quantity": "shift from the substrate's own line, of a surface atom that the species has changed, in eV", "methods_and_checks": ["Plane-wave PAW DFT in VASP 6.6.1, as the difference of total energies with and without a core hole, corrected on a surface for the hole's periodic images. Each functional takes the same structure, which r²SCAN+rVV10 in our DFT code relaxed, mostly from a learned potential's proposal. Each element's binding energies are tied to one measured line, so the functionals' agreement on their size shows little, and it's their changes between members that test them. The runs have a frozen core, and on our test molecules r²SCAN's 2p shifts of Al, Si, P and S were on average 6 to 7% larger than all-electron PySCF's, by up to 0.6 eV, and some metals' were off by as large a share or more. A small shift whose initial- and final-state parts nearly cancel can be off by a larger one. A member with unlike atoms of an element gives the sort that its note names. Unless the quantity names an element, that atom can be of another element from one member to the next, as the one that binds comes first. Outside metals each face has its own zero, its vacuum level, so a change of binding energy between faces includes that of their potentials, and spectra wouldn't show it as it stands. Members can differ in their site and coverage, and their own records have the known errors."], "members": [{"member": "bare Ru(0001)", "note": "3d5/2 of surface Ru bonded to 9 Ru, and to Cl of the species; its sort is unchecked against measurements", "r²SCAN": -0.25, "RPBE": -0.24, "PBEsol": -0.21}, {"member": "Ru(0001), with a quarter layer of O in hcp hollows (2×2)", "note": "3d5/2 of surface Ru bonded to 9 Ru, and to Cl of the species; its sort is unchecked against measurements", "r²SCAN": -0.32, "RPBE": -0.29, "PBEsol": -0.26}], "agreement": {"margin": 0.1, "all methods": {"on_each_member's_sign": {"agree": 2, "disagree": 0}, "on_each_pair's_order": {"agree": 0, "disagree": 0, "too_close_to_tell": 1}}, "RPBE against r²SCAN": {"on_each_member's_sign": {"agree": 2, "disagree": 0}, "on_each_pair's_order": {"agree": 0, "disagree": 0, "too_close_to_tell": 1}, "mean_difference": 0.02, "mean_absolute_difference_as_percent_of_the_mean_size": 7.0, "mean_absolute_difference_in_changes_between_members_as_percent_of_their_mean_size": null}, "PBEsol against r²SCAN": {"on_each_member's_sign": {"agree": 2, "disagree": 0}, "on_each_pair's_order": {"agree": 0, "disagree": 0, "too_close_to_tell": 1}, "mean_difference": 0.05, "mean_absolute_difference_as_percent_of_the_mean_size": 17.5, "mean_absolute_difference_in_changes_between_members_as_percent_of_their_mean_size": null}}}]}